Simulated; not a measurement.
{"formula": "LaSb3O9", "space_group": "Cmcm", "property": "point defect", "of": {"defect": "interstitial Sb"}, "method": {"name": "r²SCAN supercell at one k-point, searched from several starting structures in PBEsol, corrected for its size, and set against HSE06's band edges", "program": "VASP 6.6.1, with our DFT code for the band edges and the permittivity, and pydefect 0.10.1 for the correction", "known_error": "This sort of defect wasn't checked systematically, but donors' levels deeper than 0.1 eV were 0.4 eV from measured ones on average, and anion vacancies' 0.6 eV; formation energies were 0.5 eV off for Schottky and Frenkel pairs, nearly all in halides, and a like calculation of neutral oxygen vacancies was 0.8 eV off."}, "notes": ["Charges from +3 to +1 were calculated, in a supercell of 104 atoms whose images lie 11.0 Å apart. There, at one mean-value k-point, away from Γ, VASP relaxed twelve defect structures with PBEsol, and then, with r²SCAN, the best at each charge that the defect held. A relaxation stops, often at its first step in the second functional, once it is predicted to gain under 4 meV more in the first or 8 meV in the second, and that gain is counted. One that runs out of steps may have up to 50 meV left. The size correction (after Kumagai and Oba) uses a static permittivity of 12.7 to 19.9 by axis.", "Only its likeliest places were calculated, so a lower one may have been missed. Only the nearest neighbours are listed, so longer bonds may be left out.", "The remaining notes are on the crystal's structure and ground state.", "The gap in r²SCAN is typically 20 to 30% too narrow, by our tests."], "caution": "Some of these results are doubtful; see the notes after them.", "structure": {"cell": {"a": 6.556, "b": 8.894, "c": 11.816}, "sites": [["La", "4c", 0, 0.2552, 0.25], ["Sb", "4a", 0, 0, 0], ["Sb", "8f", 0, 0.3783, 0.5917], ["O", "4c", 0, 0.5607, 0.25], ["O", "8f", 0, 0.1638, 0.6151], ["O", "8f", 0, 0.3961, 0.074], ["O", "16h", 0.196, 0.112, 0.0984]], "relaxed_in": "r²SCAN", "starting_structure": "a measured one from the Crystallography Open Database"}, "values": {"stable_charges": null, "transition_levels": null, "formation_energy_with_fermi_level_at_valence_band_top_eV": null, "formation_energy_with_fermi_level_in_mid_gap_eV": null}, "ground_state": {"method": "r²SCAN", "program": "our DFT code", "energy_above_hull_meV_per_atom": 0, "magnetic_order": "none"}, "notes_on_the_results": {"notes": ["The band edges are HSE06's, by our DFT code, 3.5 eV apart. Aligned by the mean electrostatic potential, HSE06's valence-band top lies 0.87 eV below r²SCAN's, and its conduction-band bottom 0.28 eV above r²SCAN's, whose gap is 2.37 eV with the supercell's settings. These values leave out spin–orbit coupling, which hardly changes the ground state's gap. Unless it is said below, a deep level stays put while those edges move, so its depth changes by that edge's shift.", "The defect's levels aren't settled, since at a charge of +3 a run didn't finish or didn't settle.", "The study goes on without counting those runs of the defect, so none of the numbers below is settled. As the Fermi level rises through the gap, the defect's charge goes from +3 to +2, then +1, then 0. (+3/+2) lies 2.51 eV above the valence-band top and 1.01 eV below the conduction-band bottom: its electron traps itself on a single Sb (one with 5 O neighbours). That comes from the closed shell's own orbital, counted from the band edge, which avoids the self-interaction that spreads such a carrier. This level moves with that edge, so HSE06's shift is no part of its depth. In our tests an electron that spreads this far over its neighbours came out up to 1 eV deeper than in HSE06, where that charge often wasn't stable. (+2/+1) isn't settled: it comes out 3.28 eV above the valence-band top and 0.23 eV below the conduction-band bottom, but would move towards the trapped electron's level by as much as that one is too deep. The crossing (+3/+1) doesn't depend on that, and lies 2.89 eV above the valence-band top. (+1/0) is shallow: no deeper state of its electron was found, and a hydrogen-like model with a calculated band mass of 0.37 free-electron masses binds it by roughly 0.023 eV.", "At a charge of +3, it has 5 O at 2.15 to 2.45 Å, and 2 La atoms have moved 1.2 Å away from it. At a charge of +1, it has 5 O at 2.24 to 2.70 Å, and one La atom has moved 0.9 Å away from it. At a charge of +2 the defect has the trapped electron. 47% of its orbital is on one Sb, with 16% in all on two O and 6% on one La nearby. The Sb's 5 bonds to O, of 2.15 to 2.45 Å, lengthen by between 0.02 and 0.12 Å. The Sb moves 0.43 Å relative to those neighbours.", "Formation energy, not settled: 0.28 eV with the Fermi level in mid-gap (−4.99 eV at the valence-band top and 4.28 eV at the conduction-band bottom), under the conditions of growth that favour the defect most, with a chemical potential, counted from the element at 0 K, of −1.57 eV for Sb, in equilibrium with solid LaSbO₄ from the Materials Project and solid LaSb₅O₁₂ from the Materials Project. Under the conditions that favour it least, it costs 1.02 eV more. Where the energy is below zero, the defect would form until it had moved the Fermi level.", "At a charge of +2 the defect can capture a hole from the valence-band top, which frees 2.51 eV. Its luminescence isn't settled, since its levels aren't, so these numbers are only for information. The atoms then move, by 10.9 amu^½ Å in mass-weighted distance, and give 1.65 eV to phonons, so the emission peaks at 0.86 eV. Of that relaxation, 0.38 eV is the correction for the cell's size, mostly for the ions' polarisation beyond it. The motion and its forces are only those within the cell. By the forces that set off that motion, the phonons' mean energy is 34 meV, and so the Huang–Rhys factor is 48. That makes the band 0.56 eV wide at half its height in the cold, and 0.73 eV at 300 K. The two states' parabolas cross 0.11 eV up, which is the classical barrier to capture without light. Any error in HSE06's gap passes into these energies.", "At a charge of +3 at least one starting structure didn't settle, or rearranged the whole cell, and is left out. No run was made at a charge of 0, so a deeper state there isn't ruled out. No run was made at a negative charge, since the search stops where PBEsol shows no level of the defect's own for more electrons, so such a state isn't ruled out. The search stops at a charge of +3, though the defect has more electrons to lose. So a level may be missing, and the formation energy too high where the Fermi level is low.", "The remaining notes are on the crystal's structure and ground state.", "The crystal's relaxation began in space group P2_1/m with 26 atoms in the primitive cell, and ended within 0.03 Å of the higher symmetry of space group Cmcm."]}, "run_times": {"this_property": ["Our DFT code, r²SCAN single point (26 atoms, 24 k-points): 29 s on 4 vCPUs (Intel Xeon).", "Our DFT code, r²SCAN single point (26 atoms, 120 k-points): 14 s on 16 vCPUs (AMD EPYC).", "Our DFT code, HSE06 single point (26 atoms, 24 k-points): 1.8 min on 16 vCPUs (AMD EPYC).", "Our DFT code, r²SCAN single point with band energies (26 atoms, 72 k-points, bands at 4 k-points): 9 s on 16 vCPUs (AMD EPYC).", "Our DFT code, r²SCAN DFPT Γ-point phonons, permittivity and Born charges with their ground state (26 atoms, 48 k-points, further k-points of its own for the field's response): 2.1 min on 16 vCPUs (AMD EPYC).", "pydefect, finite-size charge corrections, 23 runs: 2 to 7 s each on 4 vCPUs, summing to 72 s.", "Its runs, timed or not, include those on the perfect crystal, and any on an element, but not those behind its hull of competing phases."]}}